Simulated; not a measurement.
{"formula": "PdF4", "space_group": "Fdd2", "property": "dielectric response", "method": {"name": "r²SCAN perturbation theory, at 0 K", "program": "dft", "known_error": "In our tests against measurements, in r²SCAN, electronic permittivities under 5, in transition metals' compounds, were typically 10% off (4 crystals), and static ones under 20 were 4% off (85, mostly measured at room temperature)."}, "notes": ["In our tests on crystals that have gaps under 1.5 eV and no Pb or Bi, the electronic permittivity was up to 40% off.", "The indices and the reflectance, at normal incidence, hold well below the gap and above the vibrations, and the polarisability is by Clausius and Mossotti's relation. A single permittivity is a mean over directions, and the single index and the reflectance follow from the mean electronic permittivity. The principal indices are listed lowest first, and the birefringence is their spread.", "Tensors have x along a and y in the plane of a and b, and a Born tensor is that of the atom at its site's listed position, with a row for each direction of the field. An element's sites are numbered in the structure's order.", "The listed frequencies are harmonic, at Γ and transverse, with each degenerate set given once. Stability away from Γ wasn't calculated.", "The static permittivity is for a cell that keeps its shape, so it leaves out any part from a piezoelectric strain.", "The remaining notes are on the crystal's structure and ground state.", "In our tests on compounds of Rh, Ir, Pd, Pt or Au with oxygen or a halogen, the gap in r²SCAN was typically 30 to 50% narrower than HSE06's, which may itself be too wide."], "caution": "Some of these results are doubtful; see the notes after them.", "structure": {"cell": {"a": 9.159, "b": 9.426, "c": 5.793}, "sites": [["Pd", "8a", 0, 0, 0], ["F", "16b", 0.1132, 0.0894, 0.7807], ["F", "16b", 0.1144, 0.0915, 0.2589]], "relaxed_in": "r²SCAN", "starting_structure": "a calculated one from the Materials Project"}, "values": {"static_permittivity": 4.9, "electronic_permittivity": 4.04, "ionic_permittivity": 0.86, "refractive_index": 2.01, "principal_refractive_indices": [1.801, 2.101, 2.111], "birefringence": 0.31, "reflectance_below_the_gap": 0.113, "electronic_polarisability_Å3_per_formula_unit": 7.51, "static_permittivity_tensor": [[5.49, 0, 0], [0, 5.58, 0], [0, 0, 3.63]], "electronic_permittivity_tensor": [[4.42, 0, 0], [0, 4.46, 0], [0, 0, 3.24]], "born_charges_e": [{"site": "Pd", "mean": 2.93, "tensor": [[3.26, -0.57, 0], [-0.21, 3.29, 0], [0, 0, 2.24]]}, {"site": "F1", "mean": -0.56, "tensor": [[-0.55, -0.19, 0.44], [-0.25, -0.49, 0.42], [0.25, 0.19, -0.63]]}, {"site": "F2", "mean": -0.91, "tensor": [[-1.08, -0.9, -0.49], [-0.86, -1.16, -0.5], [-0.24, -0.22, -0.49]]}], "infrared_active_frequencies_cm-1": [64, 137, 142, 147, 149, 194, 212, 241, 259, 284, 297, 369, 380, 441, 536, 539, 542, 662, 662, 669], "permittivity_that_each_adds": [0.0, 0.0, 0.0, 0.0, 0.0, 0.03, 0.0, 0.02, 0.01, 0.01, 0.01, 0.02, 0.02, 0.02, 0.02, 0.27, 0.28, 0.05, 0.04, 0.05], "other_optical_frequencies_cm-1": [169, 200, 248, 282, 399, 543, 650], "highest_polar_longitudinal_frequency_cm-1": 687}, "ground_state": {"method": "r²SCAN", "program": "dft", "energy_above_hull_meV_per_atom": 0, "magnetic_order": "none"}, "notes_on_the_results": {"notes": ["The least direct gap is only 1.32 eV in r²SCAN, whose gaps are usually too narrow, so the electronic permittivity and the figures that grow with it may be too large. In our tests r²SCAN's ε∞ was 7% above measurement in GaAs, but 29% in Cu₂O, whose band edge has d states.", "Of the 0.86 that the ions add to the mean permittivity, 0.28 comes from the vibration at 542 cm⁻¹ (kinetic energy 77% F and 23% Pd) and 0.27 from that at 539 cm⁻¹ (79% F and 21% Pd). The polar vibrations' mean frequency, weighted by what each adds and taken over inverse squares, is 452 cm⁻¹. That leaves out those under 194 cm⁻¹, which together add only 0.01.", "The lowest optical vibration's kinetic energy is 100% F, and the highest one's 81% F and 19% Pd.", "The remaining notes are on the crystal's structure and ground state.", "The crystal's relaxation began in space group Cc with 10 atoms in the primitive cell, and ended within 0.03 Å of the higher symmetry of space group Fdd2."]}, "run_times": {"this_property": ["r²SCAN DFPT Γ-point phonons, permittivity and Born charges with their ground state (10 atoms, 6×6×6 k-mesh, further k-points of its own for the field's response): 55 s on 16 vCPUs (Intel Xeon)."]}}